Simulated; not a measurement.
{"formula": "K2Au2PaTe4", "space_group": "C2/m", "property": "orbital make-up of the electronic states", "method": {"name": "r²SCAN+rVV10, with Löwdin's projections of the states", "program": "our DFT code", "known_error": "In our tests on 61 crystals, our DFT code and VASP agreed within 0.05 eV on a centre and 1 point on a share nine times in ten, but another choice of orbitals often changes a share by 10 to 60% of itself, and typically moves a centre by 0.1 eV, or by 0.3 for an early metal's d and 0.7 for a metal's p."}, "notes": ["Our DFT code projects the states on free atoms' orbitals, made orthogonal by Löwdin's method, and our own script averages over energy, so counts and shares are approximate.", "A shell's centre is the mean energy of the middle 80% of its filled states, over all its element's atoms, and its marks are the means around their 10% and 90% points. Its count includes its share of the bonds, so a formally empty shell has one too.", "Energies are from the valence-band top, and states are counted down to −12 eV, or −17 for K 3p, Pa 6d, Te 5s and Te 5p. A shell may have gaps between its marks, so its centre is a mean and needn't be a level. Weight in a distant band can pull a mark far out, and the centre too.", "In reality the 5f states of Pa are much changed by spin–orbit coupling and by correlation, which are left out, so their figures are only a rough guide.", "The shares of the highest filled and the lowest empty state are means over any states that are degenerate with them. Those within 0.3 eV can differ, since a flatter band nearby can outweigh that state.", "The rest of the states lies in shells that aren't named, such as most elements' outer s, or in no orbital, as between the atoms. Most metals' empty p shells aren't projected on, so their neighbours' counts and shares take in part of that weight.", "The d shell of Pa is wide enough to take in part of the neighbours' states, so its weight in the filled states can be too high.", "These states are calculated without spin–orbit coupling, which would split Au 5d and Te 5p.", "The remaining notes are on the crystal's structure and ground state.", "Few compounds of Pa have been made, so a missing competing phase is likelier than usual.", "A partly filled 5f shell has several states in r²SCAN, and a calculation can end in one that is up to 0.1 eV per atom above the lowest, with another gap and another ranking of the magnetic orders.", "With moments on an open 5f shell, the gap in r²SCAN+rVV10 was typically one to two thirds of HSE06's in our tests, both without spin–orbit coupling, which may narrow them.", "With spin–orbit coupling a gap in r²SCAN+rVV10 is usually too narrow, so it needn't be nearer the real one than the gap without.", "r²SCAN+rVV10 can choose the wrong magnetic order, or give one to a crystal that really has none."], "caution": "The crystal's structure or ground state is in some doubt; see the notes after the results.", "values": {"filled_shells": {"K 3p": {"electrons_per_atom": 6.0, "centre_eV": -14.59, "lower_mark_eV": -14.6, "upper_mark_eV": -14.5}, "Au 5d": {"electrons_per_atom": 9.7, "centre_eV": -4.54, "lower_mark_eV": -5.5, "upper_mark_eV": -2.6}, "Pa 6d": {"electrons_per_atom": 2.7, "centre_eV": null, "lower_mark_eV": null, "upper_mark_eV": -1.4}, "Pa 5f": {"electrons_per_atom": 1.9, "centre_eV": -0.72, "lower_mark_eV": -3.2, "upper_mark_eV": 0.0}, "Te 5s": {"electrons_per_atom": 1.8, "centre_eV": -11.31, "lower_mark_eV": -11.7, "upper_mark_eV": -8.0}, "Te 5p": {"electrons_per_atom": 4.5, "centre_eV": -2.62, "lower_mark_eV": -5.2, "upper_mark_eV": -1.1}}, "shares_within_0.3_eV_of_the_valence_band_top_percent": {"Pa 5f": 93, "Te 5p": 3, "Au 5d": 2, "the rest": 1}, "shares_within_0.3_eV_of_the_conduction_band_bottom_percent": {"Pa 5f": 75, "Pa 6d": 11, "Te 5p": 8, "Au 5d": 1, "Te 5s": 1, "the rest": 5}, "shares_of_the_highest_filled_state_percent": {"Pa 5f": 93, "Te 5p": 4, "Au 5d": 2, "the rest": 1}, "shares_of_the_lowest_empty_state_percent": {"Pa 5f": 74, "Pa 6d": 15, "Te 5p": 6, "Au 5d": 2, "Te 5s": 1, "the rest": 4}}, "structure": {"cell": {"a": 16.898, "b": 4.553, "c": 8.161, "beta": 111.52}, "sites": [["K", "4i", 0.1383, 0, 0.5757], ["Au", "4i", 0.3659, 0, 0.7674], ["Pa", "2a", 0, 0, 0], ["Te", "4i", 0.2029, 0, 0.1694], ["Te", "4i", 0.4749, 0, 0.2414]], "relaxed_in": "r²SCAN+rVV10", "starting_structure": "a calculated one from the Alexandria database"}, "ground_state": {"method": "r²SCAN+rVV10", "program": "our DFT code", "energy_above_hull_meV_per_atom": 16, "magnetic_order": "antiferromagnetic"}, "notes_on_the_results": {"notes": ["Part of Pa 6d lies far down, among the s bands, which pull its lower mark down to −10.5 eV, and can pull its centre too, which comes out at −3.86 eV, so neither is given as a value.", "The highest energy at which K 3p holds most of the states is −14.51 eV, and the next band begins 2.35 eV above that.", "The remaining notes are on the crystal's structure and ground state.", "The ground state's moments on protactinium are the spins alone, without the orbital moments that spin–orbit coupling brings. The real moments on protactinium, and their order, may be quite different, or they may vanish.", "The ground state's band edges weren't searched for again with spin–orbit coupling, so its gap with that may be too wide."]}, "run_times": {"this_property": ["Our DFT code, r²SCAN+rVV10 single point with density of states (18 atoms, 4×4×4 k-mesh, 392-point k-mesh for the density of states, spin-polarised): 9.3 min on 16 vCPUs (Intel Xeon)."]}}